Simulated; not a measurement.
{"formula": "Mn2AlO4", "space_group": "Pnma", "property": "altermagnetism and spin splitting", "method": {"name": "r²SCAN+U (U = 1.7 eV on Mn)", "program": "dft", "known_error": "Its classing of a given order agreed with a second analysis for all 137 antiferromagnets in our tests, and r²SCAN overstated the largest splitting by 40% in the one metal that we set against photoemission (Yang et al., arXiv:2405.12575)."}, "notes": ["The remaining notes are on the crystal's structure and ground state.", "In our tests on oxides, the gap in r²SCAN with a U missed measured ones by 0.5 eV on average, and was about as often too wide as too narrow.", "r²SCAN+U can choose the wrong magnetic order, or give one to a crystal that really has none."], "structure": {"cell": {"a": 10.249, "b": 6.226, "c": 4.915}, "sites": [["Mn", "4a", 0, 0, 0], ["Mn", "4c", 0.2213, 0.25, 0.4653], ["Al", "4c", 0.4106, 0.25, 0.9195], ["O", "4c", 0.0651, 0.25, 0.7572], ["O", "4c", 0.407, 0.25, 0.268], ["O", "8d", 0.1491, 0.5204, 0.2448]], "relaxed_in": "r²SCAN+U (U = 1.7 eV on Mn)", "starting_structure": "a calculated one from the Materials Project"}, "values": {"is_altermagnet": true, "largest_spin_moment_within_a_sphere_μB": 4.19, "wave_type": "d", "mean_splitting_in_the_top_1_eV_of_filled_states_eV": 0.018, "mean_splitting_in_the_bottom_1_eV_of_empty_states_eV": 0.004, "largest_splitting_in_those_filled_states_eV": 0.187, "is_clearly_below_other_sorts_of_order": true, "best_other_order_less_best_altermagnet_meV_per_magnetic_atom": 2.1}, "ground_state": {"method": "r²SCAN+U", "program": "dft", "energy_above_hull_meV_per_atom": 95, "magnetic_order": "antiferromagnetic"}, "notes_on_the_results": {"notes": ["In the calculated order, spins are parallel out to 3.11 Å, and opposed in all of the Mn1–Mn2 pairs at 3.26 Å and in none at 3.58 Å. An element's sites are numbered as they come in the structure. The real crystal's pattern can be another.", "It is an altermagnet, of d-wave type. No translation or inversion takes one spin's atoms to the other's, but a twofold screw rotation does. So the two spins' bands are split, with a sign that changes across two surfaces through Γ. Of the orders that were searched, the best that isn't an altermagnet lies 2.1 meV per Mn higher. An order that alternates from cell to cell is no altermagnet. For each of the 7 distinct ways to double the cell, the one that is most like this order was also run, with no atom moved from this order's own relaxed structure. The lowest of those, which alternates across the (100) planes, lies 5.2 meV per Mn higher. The energy that is given for the best other order counts the lowest of the doubled cells too.", "The splittings leave out spin–orbit coupling, and are between each band and the same band of the other spin at its k-point. A mean splitting is over a mesh of 251 k-points that is skewed to keep off the planes where symmetry allows no splitting. The largest splitting found in the top 1 eV of the filled states is 0.19 eV, between −0.54 and −0.35 eV from the valence top, at a point near k = (0.21, 0.06, 0.21). Bands are paired in order of energy, which understates a splitting where they cross. Here k is in the reciprocal axes of the conventional cell.", "The remaining notes are on the crystal's structure and ground state.", "Another structure of this formula, one built by analogy in space group Imma, lies 74 meV per atom below the crystal."]}, "run_times": {"this_property": ["r²SCAN+U single point with band energies (28 atoms, 120 k-points, bands at 125 k-points, spin-polarised): 41 s on 16 vCPUs (AMD EPYC).", "r²SCAN+U single point, 8 runs (spin-polarised): from 14 s (28 atoms, 64 k-points) to 65 s (56 atoms, 32 k-points) on 16 vCPUs (AMD EPYC), summing to 5.2 min.", "Together these used 94 vCPU-minutes."]}}